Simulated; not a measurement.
{"step": "CH3CHI* → CH2CHI* + H*", "face": "Ru(0001)", "about": "Part of a network of reactions for the thermal atomic layer deposition of Ru on itself. The slab was cut from the crystal at rev-vdW-DF2's lattice (a = 2.711, c = 4.276 Å), and is 6.4 Å thick, with its lowest 50% of atoms held. In rev-vdW-DF2's tests of this slab with Cl, CO and an adatom, a finer k-mesh than the energies' moved an energy of adsorption by up to 0.01 eV (0.5%), a wider cell (where the site was the same) by 0.01 eV (0.6%), and more held layers by 0.07 eV (3.3%), where the percentages are of those energies' mean size.", "method": "Plane-wave PAW DFT in our DFT code. rev-vdW-DF2 made the structures and vibrations, from starts that learned potentials proposed, and r²SCAN+rVV10, optB88-vdW and RPBE are single points on those structures. optB88-vdW is close kin to rev-vdW-DF2, so their agreement shows little, and RPBE has no dispersion, so it binds large fragments too weakly. A star marks what is adsorbed. Each fragment is alone in its cell on a clean face, where a film that grows is crowded and rough. Energies are electronic, with no zero-point energy unless they say so. The slab is Ru64, with its lowest 32 atoms held, in a cell of 1.02 nm² by 25 Å, with a dipole correction. Its k-mesh is 2×2 shifted for structures and 3×3 shifted for energies, which are extrapolated from a Gaussian smearing of 0.2 eV. Each energy had a search for lower electronic states. rev-vdW-DF2's also tested for a magnet, and the other methods have spin only where it found one. Wavenumbers are with the slab held still, so by the reduced mass the stretch of a bond to one of its atoms is too low, by up to about half where that atom is much the lighter. Reactants and products are each at their lowest found, and apart, from runs that aren't among those timed here. Atoms count as bonded within 1.22 times the sum of their covalent radii plus 0.1 Å, and hollows of different stacking aren't told apart.", "search": "The learned potential PET-MAD began 18 scans and 40 guesses with the bonds half made, and refined the lowest, which it also tried at 24 other places. Another learned potential climbed from 32 copies of the lowest tops. DFT tried 2 of the lowest paths, and a lower one may exist. Moves between sites and conformers are taken to be faster than the step. One calculator jumped between all these structures, which is the likely cause of any warning on its trajectory's energy.", "known_errors": ["Against 15 barriers of small molecules on Ru, Rh, Ir and NiAl, derived from measurements (three are those of functionals that match molecular beams, one of them RPBE), the mean absolute error was 0.41 eV (46% of the mean size) in rev-vdW-DF2, 0.50 (55%) in r²SCAN+rVV10, 0.35 (39%) in optB88-vdW and 0.16 (18%) in RPBE. On average rev-vdW-DF2 put the 7 from the gas 0.56 eV (77%) too low, the 5 splittings on the surface 0.29 eV (31%) too low and the 3 recombinations 0.28 eV (22%) too high. In rev-vdW-DF2, 29 differences between them of over 0.2 eV (0.87 on average) were 58% off, and 86% had the right sign. So rev-vdW-DF2 missed our pass mark (0.2 eV and 25%, with differences under 50% off and 85% right in sign). RPBE met it. Trends between faces are barely tested. No measured case had a halogen, a precursor or a large ligand, or was on Mo or a silicide.", "A random 162 steps were searched again on PET-MAD alone, about three times as hard and from another seed. In rev-vdW-DF2 its top was over 0.1 eV lower (about 14% of a typical barrier) in 24, and that much higher in 11. Only 10 of the lower ones were converged saddles that lead to the products, and those were at most 0.5 eV lower.", "As a test of the program alone, VASP made r²SCAN+rVV10 single points on the same structures for 1099 steps of smaller fragments without spin. Its barriers differed from our DFT code's by a mean 0.004 eV (0.6% of their mean size), and by at most 0.03."], "outcome": "The top is a saddle that was converged on DFT's forces, with a negative curvature along its mode. DFT relaxations from its two sides gave the structures before and after it. Those could stop at 0.05 eV/Å, so either may be a shelf and no true minimum.", "top_above_the_reactants_eV": {"rev-vdW-DF2": 0.02, "r²SCAN+rVV10": 0.05, "optB88-vdW": -0.06, "RPBE": -0.11, "range": "0.16 eV, of values near zero (0.11 eV without RPBE)"}, "rates": {"about": "By transition-state theory, at kT/h over the highest in free energy of the top and the two sides, with no tunnelling, diffusion or count of equivalent paths. Where two fragments meet, a constant is per site, and is to be multiplied by both coverages. The adsorbate's atoms vibrate harmonically on a rigid slab, with imaginary modes and those under 50 cm⁻¹ raised to that, which understates the entropy of what is loosely bound.", "°C": [200, 300, 400], "forward": {"rev-vdW-DF2_zero_point_change_to_the_top_eV": -0.02, "rev-vdW-DF2_prefactor_over_the_top_at_300_°C_per_s": "2.5e+13", "log10_rate_constant_per_s": {"rev-vdW-DF2": [13.0, 13.1, 13.1], "r²SCAN+rVV10": [13.0, 13.1, 13.1], "optB88-vdW": [13.0, 13.1, 13.1], "RPBE": [13.0, 13.1, 13.1], "range": [0.0, 0.0, 0.0], "range_without_RPBE": [0.0, 0.0, 0.0]}}}, "in_rev-vdW-DF2": {"apart": {"CH3CHI*": "C to 1 Ru; H to 1 Ru (×2); I to 3 Ru", "H*": "H to 3 Ru"}, "along_the_path": {"before": {"eV_against_the_top_on_the_structures_mesh": -0.03, "parting_C1–H4_Å": 1.24, "bonded": "H to 1 Ru; I to 3 Ru"}, "top": {"eV_against_the_top_on_the_structures_mesh": 0.0, "parting_C1–H4_Å": 1.43, "bonded": "H to 1 Ru; I to 3 Ru"}, "after": {"eV_against_the_top_on_the_structures_mesh": -3.36, "parting_C1–H4_Å": 3.7, "bonded": "C to 2 Ru (×2); H to 1 Ru; H to 2 Ru; I to 3 Ru"}}, "at_the_top": {"bonds_to_the_slab_Å": {"H4–Ru(s)": [1.79], "I7–Ru(s)": [2.74, 2.75, 3.1]}, "own_bonds_Å": {"C1–H2": 1.1, "C1–H3": 1.1, "C1–C5": 1.38, "C5–H6": 1.09, "C5–I7": 2.15}, "bader_charge_e": 0.03, "bader_charges_e": {"C1": -0.03, "H2": 0.05, "H3": 0.06, "H4": -0.06, "C5": -0.28, "H6": 0.07, "I7": 0.22}, "work_function_eV": {"clean": 5.3, "with_it": 4.6}, "d_band_centre_of_the_bonded_atoms_when_clean_eV": -1.46, "largest_move_of_a_slab_atom_Å": 0.07, "wavenumbers_cm-1": "661i 48 51 61 95 119 175 282 423 539 683 745 933 1102 1160 1185 1361 1449 2972 3043 3083", "structure_Å": "C1 0.00 0.00 2.99; H2 0.51 -0.92 2.69; H3 0.66 0.73 3.47; H4 -0.01 0.63 1.71; C5 -1.29 -0.08 3.48; H6 -1.84 0.76 3.92; I7 -2.64 -1.34 2.38; Ru(s) -0.19 0.09 0.01; Ru(s) -4.36 -2.34 0.00; Ru(s) -1.59 -2.31 0.05; Ru(s) -2.96 0.05 0.03"}}, "notes": ["CH2CHI* has no energy, as it relaxed to CH2CH* + I*.", "Past the top further bonds part, to give CH2CH* + H* + I*, so the path doesn't end at the equation's products, and any backward rate follows only from detailed balance.", "In optB88-vdW, RPBE the top lies below the reactants or the products, so the barrier is only the rise to the higher of those."], "run_times": ["a search for a fragment's poses with the learned potential PET-MAD (71 atoms): 706 s on 16 vCPUs (AMD EPYC).", "a search for a step's saddles with the learned potential PET-MAD (71 atoms): 1,752 s on 16 vCPUs (AMD EPYC).", "rev-vdW-DF2 search for a saddle and its ends in our DFT code, with the learned potential PET-MAD choosing the steps (71 atoms): 1,368 s on 16 vCPUs (AMD EPYC).", "rev-vdW-DF2 relaxation of a slab in our DFT code (64 atoms): 29 s on 16 vCPUs (AMD EPYC).", "rev-vdW-DF2 single point on a slab in our DFT code, with a search for lower electronic states, 3 runs (64 to 71 atoms): 18 to 319 s each on 16 vCPUs (AMD EPYC).", "r²SCAN+rVV10 single point on a slab in our DFT code, with a search for lower electronic states, 2 runs (64 to 71 atoms): 115 to 165 s each on 16 vCPUs (AMD EPYC).", "optB88-vdW single point on a slab in our DFT code, with a search for lower electronic states, 2 runs (64 to 71 atoms): 35 to 75 s each on 16 vCPUs (AMD EPYC).", "RPBE single point on a slab in our DFT code, with a search for lower electronic states, 2 runs (64 to 71 atoms): 31 to 58 s each on 16 vCPUs (AMD EPYC).", "searches for saddles and their ends with a learned potential, and not DFT (71 atoms): 37 s on one shared H100.", "rev-vdW-DF2 force constants of an adsorbate by finite differences in our DFT code, 2 runs (71 atoms): 335 to 474 s each on 16 vCPUs (AMD EPYC)."]}